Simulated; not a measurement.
{"formula": "Bi3Se4Br", "space_group": "C2/m", "property": "spin–orbit splittings at the band edges", "method": {"name": "r²SCAN with spin–orbit coupling", "program": "dft", "known_error": "In our tests on 11 semiconductors with no atom heavier than tellurium, r²SCAN's split-off energies were typically 5% under the measured ones (in Carrier and Wei, arXiv:cond-mat/0403409), while its gaps are usually too narrow, and its spin splittings have had only one test against measurement (Sakano et al., arXiv:1205.3005)."}, "notes": ["The bands, and so the gap, were made self-consistent with spin–orbit coupling, with no atom moved.", "The crystal has an inversion, which with time reversal keeps every level twofold, so no band's spins are split.", "Coordinates of k are in the reciprocal axes of the conventional cell.", "The remaining notes are on the crystal's structure and ground state.", "Without spin–orbit coupling, the gap in r²SCAN+rVV10 of a compound of Pb, Bi or Po can be far wider than the real one, as it is in PbTe and Bi₂Te₃.", "With spin–orbit coupling a gap in r²SCAN+rVV10 is usually too narrow, so it needn't be nearer the real one than the gap without."], "values": {"r²SCAN_gap_without_the_coupling_eV": 1.31, "r²SCAN_gap_with_the_coupling_eV": 0.78, "valence_top_at": "near k = (0.58, 0, 0.04)", "conduction_bottom_at": "near k = (0.17, 0, 0.17)", "valence_spin_splitting_meV": 0, "valence_spin_splitting_coefficient_α_eV_Å": 0, "conduction_spin_splitting_meV": 0, "conduction_spin_splitting_coefficient_α_eV_Å": 0}, "structure": {"cell": {"a": 20.664, "b": 4.077, "c": 12.048, "beta": 114.8}, "sites": [["Bi", "4i", 0.09, 0, 0.4664], ["Bi", "4i", 0.1489, 0, 0.9116], ["Bi", "4i", 0.3271, 0, 0.7624], ["Se", "4i", 0.0755, 0, 0.2284], ["Se", "4i", 0.2538, 0, 0.1424], ["Se", "4i", 0.3111, 0, 0.4765], ["Se", "4i", 0.4168, 0, 0.0095], ["Br", "4i", 0.4558, 0, 0.3337]], "relaxed_in": "r²SCAN+rVV10", "starting_structure": "a calculated one from the Materials Project"}, "ground_state": {"method": "r²SCAN+rVV10", "program": "dft", "energy_above_hull_meV_per_atom": 4, "magnetic_order": "none"}, "notes_on_the_results": {"notes": ["Without the coupling, neither edge is a threefold level that lies clear of the other bands, so no split-off energy is given."]}, "run_times": {"this_property": ["r²SCAN single point (16 atoms, 24 k-points): 12 s on 4 vCPUs (AMD EPYC).", "r²SCAN single point (16 atoms, 81 k-points): 11 s on 16 vCPUs (AMD EPYC).", "r²SCAN single point with band energies, 2 runs (16 atoms, 24 k-points): 10 s (bands at 32 k-points) and 13 s (bands at 64 k-points) on 16 vCPUs (AMD EPYC).", "r²SCAN single point with band energies, 2 runs (16 atoms, 24 k-points): 17 s (bands at 11 k-points) and 21 s (bands at 17 k-points) on 4 vCPUs (AMD EPYC).", "r²SCAN+SOC single point with band energies (16 atoms, 24 k-points, with a search for the band edges over many further k-points): 29 s on 16 vCPUs (AMD EPYC).", "Together these used 20 vCPU-minutes."]}}